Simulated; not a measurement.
{"formula": "UTaN2", "space_group": "Pnma", "property": "Bader charges", "method": {"name": "r²SCAN, with Bader's analysis of the density", "program": "our DFT code", "known_error": "In our tests on over 100 crystals, our DFT code's and VASP's mean charges of an element differed by 0.01 e in the median, and by about 0.3 e at most, in perchlorates, where our DFT code's match a calculation with all the electrons."}, "notes": ["Sites are numbered by element in the order of the structure's list, and are given only where an element's atoms differ by 0.05 e or more.", "A Bader charge is not an oxidation state: in a salt it's usually smaller, and in an alloy it also counts how the atoms share the space.", "Our own script averages the atoms' charges, and gives any maximum of the density on a bond between two like atoms of a non-metal or metalloid to those atoms.", "Electrons between the atoms, as in an electride, count as an atom's unless the density has a maximum there.", "The values leave out spin–orbit coupling.", "The remaining notes are on the crystal's structure and ground state.", "A partly filled 5f shell has several states in r²SCAN, and a calculation can end in one that is up to 0.1 eV per atom above the lowest, with another gap and another ranking of the magnetic orders. In our tests, r²SCAN's volumes for metals with moments on uranium ran from 4% too small to 7% too large. In our tests against measurement, r²SCAN bound U₂N₃ too strongly, by 0.12 to 0.15 eV per atom, though it had UN's formation energy right.", "DFT can miss strong correlation in the 5f bands of uranium, so the real states at the Fermi level may be quite different.", "r²SCAN can give a metal moments that are too large, or that the real one lacks, and can choose the wrong order."], "caution": "The crystal's structure or ground state is in some doubt; see the notes after the results.", "values": {"mean_charges_e": {"U": 1.9, "Ta": 1.57, "N": -1.73}, "charges_of_unlike_sites_e": {"N1": -1.71, "N2": -1.76}, "mean_basin_volumes_Å3": {"U": 16.3, "Ta": 13.0, "N": 10.7}}, "structure": {"cell": {"a": 5.702, "b": 3.237, "c": 10.978}, "sites": [["U", "4c", 0.0777, 0.25, 0.1425], ["Ta", "4c", 0.4302, 0.25, 0.8967], ["N", "4c", 0.1672, 0.25, 0.7557], ["N", "4c", 0.257, 0.25, 0.4928]], "relaxed_in": "r²SCAN", "starting_structure": "a calculated one from the Materials Project"}, "ground_state": {"method": "r²SCAN", "program": "our DFT code", "energy_above_hull_meV_per_atom": 0, "magnetic_order": "antiferromagnetic"}, "notes_on_the_results": {"notes": ["The remaining notes are on the crystal's structure and ground state.", "The ground state's moments on uranium are the spins alone, without the orbital moments that spin–orbit coupling brings. The real moments on uranium, and their order, may be quite different, and in many such metals they vanish."]}, "run_times": {"this_property": ["Our DFT code, r²SCAN single point with Bader charges (16 atoms, 512 k-points, spin-polarised): 3.3 min on 16 vCPUs (Intel Xeon)."]}}